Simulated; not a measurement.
{"formula": "SrCuSn2", "space_group": "Cmcm", "property": "dilute substitutional solute", "of": {"solute": "Mn"}, "method": {"name": "r²SCAN supercell, relaxed in a fixed cell and corrected for its strain", "program": "dft", "known_error": "In pure non-magnetic metals, plain r²SCAN missed 22 measured heats of solution by 0.13 eV on average and up to 0.5, 32 changes of volume by 0.6 Å³ and up to 3.8, with transition metals' the worst, and 18 bindings with a vacancy by 0.07 eV and up to 0.2, and all three heats at saturation were 0.3 to 0.7 eV too high; no compound was checked."}, "notes": ["One atom of Mn took the place of one of Cu or Sn or Sr in a supercell of 48 atoms that repeats every 10.3 Å, and the atoms were relaxed in the fixed cell. Each of four unlike sites was calculated.", "An element's sites are numbered in the order in which the structure lists them.", "The values leave out spin–orbit coupling."], "structure": {"cell": {"a": 4.616, "b": 19.429, "c": 4.543}, "sites": [["Sr", "4c", 0, 0.1084, 0.25], ["Cu", "4c", 0, 0.3244, 0.25], ["Sn", "4c", 0, 0.4566, 0.25], ["Sn", "4c", 0, 0.7496, 0.25]], "relaxed_in": "r²SCAN", "starting_structure": "a measured one from the Crystallography Open Database"}, "values": {"replaces": "Cu", "heat_of_solution_from_its_element_eV": 0.2, "chemical_potential_of_the_replaced_atom_for_that_heat_from_its_element_eV": -0.06, "heat_of_solution_at_saturation_eV": 0.34, "change_of_volume_Å3_per_solute_atom": 8.4, "solute_moment_μB": 3.9}, "ground_state": {"method": "r²SCAN", "program": "dft", "energy_above_hull_meV_per_atom": 0, "magnetic_order": "none"}, "notes_on_the_results": {"notes": ["Its heat of solution on Cu is 0.20 eV, counted from antiferromagnetic δ-Mn (space group Im-3m, lower in r²SCAN than its usual form). That is for the growth of the host that favours the solute most, with a chemical potential, counted from the element at 0 K, of −0.06 eV for Cu, in equilibrium with solid SrSn₂ (structure by analogy). The heat would be 0.39 eV on Sn2, 1.10 eV on Sn1 and 1.28 eV on Sr, in the growth that favours each. So those differences needn't be site preferences. The Mn prefers the site of Cu to that of Sn2 by 0.47 eV where the host is grown poorest in Cu, the site of Cu to that of Sn2 by 0.14 eV where it is poorest in Sn, and the site of Cu to that of Sn2 by 0.43 eV where it is poorest in Sr. At saturation the heat on Cu is 0.34 eV, with chemical potentials, counted from the elements at 0 K, of −0.15 eV for Mn and −0.06 eV for Cu, in equilibrium with solid SrSn₂ (structure by analogy) and solid Mn₂Cu from our own calculations. That heat depends on how stable solid SrSn₂ and solid Mn₂Cu really are, for which only a predicted structure was used. The higher the heat at saturation, the less dissolves.", "With the Mn on Cu, relaxing moves the nearest atoms: 5 Sn by 0.07 Å outwards on average. The Mn ends 0.07 Å off the site, and as nearest neighbours has 5 Sn at 2.68 to 2.77 Å. By the cell's stress and the host's bulk modulus, each atom of Mn would swell the crystal by 8.4 Å³, or 33% of a mean atom's volume. The Mn has a moment of 3.88 μB. A real solute's may fluctuate or be screened, which this calculation can't show, and its size and heat depend on it. The cell has a net moment of 3.93 μB, along the solute's.", "On Sn2 the Mn would change the volume by −7.5 Å³, has a moment of 4.23 μB, and has 4 Cu at 2.69 to 2.72 Å and 4 Sn at 3.10 Å. On Sn1 it would change the volume by −3.8 Å³, has a moment of 4.16 μB, and has 1 Cu at 2.54 Å and 2 Sn at 2.71 Å. On Sr it would change the volume by −6.5 Å³, ends 1.39 Å off the site, has a moment of 4.27 μB, and has 6 Sn at 2.89 to 3.02 Å.", "No site between the atoms was calculated. Each cell was relaxed again after the Mn had been pushed 0.3 Å off its place, so that no symmetry could hold it. That gained no more than 0.02 eV. A lower form may still have been missed. Zero-point motion and the entropy of vibrations are left out."]}, "run_times": {"this_property": ["Choice of a supercell: 2 s on 16 vCPUs (Intel Xeon).", "r²SCAN single point, 11 runs: from 45 s (8 atoms, 864 k-points) to 12 min (48 atoms, 144 k-points, spin-polarised) on 16 vCPUs, summing to 49 min.", "r²SCAN relaxation in a fixed cell, 16 runs (48 atoms, 12 k-points): from 42 s (4 steps) to 3.1 min (14 steps) on 16 vCPUs (AMD EPYC), summing to 25 min.", "Together these used 20 vCPU-hours.", "Its runs, timed or not, include those on the perfect crystal, but not any shared ones behind its elements' energies and its competing phases."]}}